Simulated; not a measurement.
{"formula": "Ba2CoMoO6", "space_group": "Fm-3m", "property": "electronic permittivity and Born charges", "method": {"name": "HSE06 perturbation theory, with the ions held, on the structure from r²SCAN+U (U = 2.3 eV on Co and 2.7 eV on Mo), in its magnetic order and averaged over that order's domains", "program": "dft", "known_error": "In our tests of HSE06 on 15 magnetic insulators, beside four in which it gave no value or didn't finish, the electronic permittivity was typically 6% from the measured one, and no crystal's mean error was much over 10%, except in two compounds of Eu, whose values were 20 and 51% too high."}, "notes": ["The indices and the reflectance, at normal incidence, hold well below the gap and above the vibrations, and the polarisability is by Clausius and Mossotti's relation.", "Tensors have x along a and y in the plane of a and b, and a Born tensor is that of the atom at its site's listed position, with a row for each direction of the field.", "The structure's stability wasn't tested in HSE06.", "The remaining notes are on the crystal's structure and ground state.", "In our tests on oxides, the gap in r²SCAN with a U missed measured ones by 0.5 eV on average, and was about as often too wide as too narrow.", "r²SCAN+U can choose the wrong magnetic order, or give one to a crystal that really has none."], "caution": "Some of these results are doubtful; see the notes after them.", "structure": {"cell": {"a": 8.104}, "sites": [["Ba", "8c", 0.25, 0.25, 0.25], ["Co", "4a", 0, 0, 0], ["Mo", "4b", 0.5, 0.5, 0.5], ["O", "24e", 0.2623, 0, 0]], "relaxed_in": "r²SCAN+U (U = 2.3 eV on Co and 2.7 eV on Mo)", "starting_structure": "a measured one from the Crystallography Open Database"}, "values": {"electronic_permittivity": 4.94, "refractive_index": 2.22, "principal_refractive_indices": [2.223, 2.223, 2.223], "birefringence": 0.0, "reflectance_below_the_gap": 0.144, "electronic_polarisability_Å3_per_formula_unit": 18.0, "electronic_permittivity_tensor": [[4.94, 0, 0], [0, 4.94, 0], [0, 0, 4.94]], "born_charges_e": [{"site": "Ba", "mean": 2.82}, {"site": "Co", "mean": 2.92}, {"site": "Mo", "mean": 7.53}, {"site": "O", "mean": -2.68, "tensor": [[-4.38, 0, 0], [0, -1.83, 0], [0, 0, -1.83]]}]}, "ground_state": {"method": "r²SCAN+U", "program": "dft", "energy_above_hull_meV_per_atom": 0, "magnetic_order": "antiferromagnetic"}, "notes_on_the_results": {"notes": ["The field's k-mesh was a little too coarse. So HSE06's response is corrected by half of the change that PBEsol+U shows from that mesh to a converged one, since HSE06's electronic permittivity changed by about that share in our tests. Uncorrected, the mean electronic permittivity is 4.88."]}, "run_times": {"this_property": ["HSE06 single point (20 atoms, 18 k-points, spin-polarised): 3.9 min on 16 vCPUs (AMD EPYC).", "HSE06 DFPT permittivity and Born charges with their ground state (20 atoms, 18 k-points, spin-polarised): 13 min on 32 vCPUs (AMD EPYC).", "PBEsol+U single point, 4 runs (20 atoms, spin-polarised): from 10 s (24 k-points, light settings) to 22 s (32 k-points) on 4 vCPUs (AMD EPYC), summing to 64 s.", "PBEsol+U single point (20 atoms, 160 k-points, spin-polarised): 16 s on 16 vCPUs (AMD EPYC).", "PBEsol+U search for the lowest filling of the orbitals, 2 runs (20 atoms, 15 k-points, spin-polarised, light settings): 8 to 76 s each on 4 vCPUs (AMD EPYC).", "PBEsol+U single point with band energies, 3 runs (20 atoms, 160 k-points, spin-polarised): from 17 s (bands at 15 k-points) to 21 s (bands at 59 k-points) on 16 vCPUs (AMD EPYC), summing to 59 s.", "PBEsol+U DFPT permittivity and Born charges with their ground state, 2 runs (20 atoms, spin-polarised): 63 s (18 k-points) and 4.2 min (64 k-points, 128-point k-mesh for the field's response in a reduced basis) on 16 vCPUs (AMD EPYC).", "Together these used 9.9 vCPU-hours."]}}